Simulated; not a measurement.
{"formula": "Li(O2)4", "space_group": "R-3m", "property": "surface energy and work function", "of": {"face": "(0 1 -1 2)", "termination": "2 O, with 2 O at 1.04 Å and Li at 1.45 Å beneath it as cut"}, "method": {"name": "r²SCAN+rVV10 on a slab", "program": "dft", "known_error": "In our r²SCAN tests on four faces of Fe and Ni, work functions were 0.25 to 1.0 eV too low, and Fe's mean surface energy matched measurement; other magnets' are untested."}, "notes": ["The surface stress is rough: in our test on one face of a metal, it went from 0.8 to 1.9 N/m with the mesh and the thickness.", "The moments are sizes, for each element's outermost atoms, however deep those lie. Each is within a sphere whose radius is about 0.4 of its atom's shortest bond, so a change in that bond at the face changes the value by that alone.", "The cut breaks 7.1 O–O (1.24 Å) bonds per nm², for the two new faces together.", "The slab is bare and stoichiometric. A learned potential (PET-OMat) chose its cut and starting positions, from which r²SCAN+rVV10 relaxed it, with its middle held. A reconstruction may have been missed, and no other thickness was tried.", "The remaining notes are on the crystal's structure and ground state.", "r²SCAN+rVV10 can give a metal moments that are too large, or that the real one lacks, and can choose the wrong order."], "caution": "Some of these results are doubtful; see the notes after them.", "values": {"surface_energy_J_per_m2": 0.4, "work_function_eV": 4.74, "tensile_surface_stress_averaged_over_directions_N_per_m": 0.2, "outer_atoms_move_out_from_slab_middle_A": {"O": {"least": 0.32, "greatest": 1.15}}, "moment_within_spheres_of_topmost_atoms_μB": {"O": 0.55}, "their_moment_within_spheres_in_the_crystal_μB": {"O": 0.49}}, "structure": {"cell": {"a": 5.662, "c": 11.28}, "sites": [["Li", "3a", 0, 0, 0], ["O", "6c", 0, 0, 0.4467], ["O", "18h", 0.1653, 0.8347, 0.7784]], "relaxed_in": "r²SCAN+rVV10", "starting_structure": "a calculated one from the Materials Project", "slab": {"atoms": 27, "thickness_A": 11.1, "surface_cell": {"a": 4.98, "b": 5.66, "gamma": 90.0}}}, "ground_state": {"method": "r²SCAN+rVV10", "program": "dft", "energy_above_hull_meV_per_atom": 43, "magnetic_order": "ferrimagnetic", "kind_of_order_is_decided_in_this_method": false}, "notes_on_the_results": {"notes": ["Those differ slightly, which adds to the error of any difference between the runs, and can by itself fail a check.", "Relaxing forms new O–O bonds of 1.21 Å in place of severed ones.", "It moves O atoms by up to 2.3 Å, so the values are of a face that has rearranged, and may no longer end as it was cut.", "The slab was started in the crystal's magnetic order, and no other was tried, but the spins of some O atoms near a face turned over.", "The remaining notes are on the crystal's structure and ground state.", "The crystal's relaxation began in space group P1 with 9 atoms in the primitive cell, and ended within 0.03 Å of the higher symmetry of space group R-3m.", "The crystal's strongest bonds, judged by their lengths, formed chains before its relaxation, and now form a three-dimensional network.", "Learned potentials relaxed some other structures of this formula and put them higher, and DFT didn't calculate them, so one may still be lower.", "The magnetic order is undecided, since the lowest states are too close to rank with confidence.", "The crystal's O₂ or O₃ groups have unpaired electrons, which r²SCAN+rVV10 spreads into a band. The superoxides of K, Rb and Cs are really insulators (Kováčik et al., 2012, arXiv:1206.1423), and this crystal may well be one too."]}, "run_times": {"this_property": ["The learned potential PET-OMat, first guess at the structure, which DFT may not use (9 atoms): 12 s on 4 vCPUs (AMD EPYC).", "The learned potential PET-OMat, screening and relaxations of candidate slabs, 3 runs (at most 96 atoms): from 3.3 min (1 face) to 11 min (12 faces) on 16 vCPUs (AMD EPYC), summing to 18 min.", "r²SCAN+rVV10 relaxation in a fixed cell, 3 runs (spin-polarised, cell with vacuum): from 3.3 min (27 atoms, 56 k-points, 20 steps) to 9.1 min (54 atoms, 32 k-points, 14 steps) on 16 vCPUs (AMD EPYC), summing to 19 min.", "r²SCAN+rVV10 single point, 7 runs (spin-polarised): from 56 s (9 atoms, 1,980 k-points) to 6.7 min (54 atoms, 55 k-points, cell with vacuum) on 16 vCPUs (AMD EPYC), summing to 19 min.", "r²SCAN+rVV10 relaxation in a fixed cell, with its SCF unconverged (54 atoms, 32 k-points, spin-polarised, cell with vacuum, 1 step): 27 min on 16 vCPUs (AMD EPYC).", "r²SCAN+rVV10 relaxation in a fixed cell (54 atoms, 32 k-points, spin-polarised, cell with vacuum, 25 steps): 3.5 h on 32 vCPUs (AMD EPYC).", "Together these used 134 vCPU-hours.", "These runs were for 4 cuts of its faces together."]}}